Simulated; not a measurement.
{"formula": "NaBrF2", "space_group": "P6_3/mmc", "property": "relaxed structure and formation energy", "method": {"name": "r²SCAN", "program": "dft", "known_error": "On oxides and halides in our tests, it missed measured formation enthalpies by 0.07 eV per atom and volumes by 1% on average. Its competing phases and elements may have used any of our builds. Put on one zero, their energies agreed within 0.13 meV per atom in nine of ten, but about one magnetic run in fifty ended in another state."}, "notes": ["A learned potential took the relaxation's first steps, and DFT finished it. No distortion of lower symmetry was looked for, except any that an order of spins or orbitals brings, so the crystal may be unstable against one.", "The hull is built from a list of measured and predicted phases of these elements, in the same method. Most of those were relaxed by a learned potential and then loosely by DFT, which in a few left the potential's cell as it was.", "The formation energy is relative to bcc Na, solid Br₂ and F₂ molecules.", "The gap of a halide in r²SCAN is typically 25 to 35% too narrow, by our tests."], "values": {"formation_energy_eV_per_atom": -1.783, "energy_above_hull_meV_per_atom": 39, "cohesive_energy_eV_per_atom": 2.82, "band_gap_eV": 1.97, "gap_is_direct": true, "least_direct_gap_eV": 1.97, "density_g_per_cm3": 3.23, "volume_Å3_per_atom": 18.1, "magnetic_order": "none", "dimensions_of_bonding": 3, "is_polar": false, "nearest_neighbours_Å": {"Br–F": 1.99, "Na–F": 2.37}, "neighbours": {"Na": "6 F at 2.37 Å", "Br": "2 F at 1.99 Å (180° apart)", "F": "1 Br at 1.99 Å and 3 Na at 2.37 Å"}, "shortest_distances_of_other_pairs_Å": {"Na–Na": 3.77}, "lowest_mixture_of_other_formulas": [{"formula": "NaBrF4", "space_group": "I4/mcm", "share_of_atoms": 0.5, "formation_energy_eV_per_atom": -1.676, "structure_is_from": "the Materials Project"}, {"formula": "NaF", "space_group": "Fm-3m", "share_of_atoms": 0.333, "formation_energy_eV_per_atom": -2.951, "structure_is_from": "the Materials Project"}, {"formula": "Br2", "share_of_atoms": 0.167}], "energy_above_that_mixture_meV_per_atom": 39}, "structure": {"cell": {"a": 3.767, "c": 11.783}, "sites": [["Na", "2a", 0, 0, 0], ["Br", "2c", "1/3", "2/3", 0.25], ["F", "4f", "1/3", "2/3", 0.0809]], "relaxed_in": "r²SCAN", "before_relaxation": {"source": "a calculated one from the Alexandria database", "space_group": "P6_3/mmc", "cell": {"a": 3.828, "c": 12.02}, "sites": [["Na", "2a", 0, 0, 0], ["Br", "2c", "1/3", "2/3", 0.25], ["F", "4f", "1/3", "2/3", 0.0824]]}}, "notes_on_the_results": {"notes": ["Through its 6 F, Na shares edges with 6 Na. That count leaves out Br.", "Another structure of this formula, one from OQMD in space group R-3m, is level with the crystal, and has nearly the same volume.", "No moments survive from a start with parallel spins.", "The band gap is direct, at Γ."]}, "run_times": {"relaxation_and_ground_state": ["The learned potential PET-MAD, first guess at the structure, which DFT may not use (8 atoms): 11 s on 4 vCPUs (Intel Xeon).", "r²SCAN single point, 2 runs (8 atoms): 7 s (72 k-points, spin-polarised) and 8 s (400 k-points) on 4 vCPUs (Intel Xeon).", "r²SCAN relaxation (8 atoms, 72 k-points, 5 steps): 9 s on 4 vCPUs (Intel Xeon).", "r²SCAN single point with band energies, 2 runs (8 atoms, 72 k-points): 5 s (bands at 3 k-points) and 9 s (bands at 63 k-points) on 4 vCPUs (Intel Xeon).", "Together these used 3.3 vCPU-minutes."]}}